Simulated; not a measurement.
{"property": "core-level binding energies and their shifts (XPS)", "surface": "bare monoclinic HfO₂(001)", "species": "Hf(NMe2)4 (tetrakis(dimethylamido)hafnium), adsorbed whole. 2 of its N are each bonded to 1 Hf of the surface; its Hf is bonded to 2 O of the surface.", "structure_from": "r²SCAN+rVV10 in our DFT code relaxed it, after a search with a learned potential. It's the lowest structure found in which the adsorbate stays whole, and its reactions, which may lead lower, weren't searched for. In that functional it lies at -5.08 eV from the clean slab and the free adsorbate.", "series": ["Core levels after adsorption of compounds of Hf on bare monoclinic HfO₂(001), changing the ligands", "Core levels after adsorption of the compounds M(NMe2)4 on bare monoclinic HfO₂(001), changing the central atom M", "Core levels after adsorption of Hf(NMe2)4 on bare HfO₂, changing its form and face", "Core levels after adsorption of Hf(NMe2)4 on monoclinic HfO₂(001), changing how the surface is ended"], "slab": "The slab was cut from the bulk crystal, with 4 trilayers, of which the lowest is held. Its back is bare and relaxed. Here its cell has 64 O, 33 Hf, 8 C, 4 N and 24 H in all, on 1.06 nm², which makes 0.95 of the added species per nm². The clean face is metastable, as a rearranged form of a slab of 96 atoms lies about 0.4 eV lower in r²SCAN+rVV10.", "definition": "A binding energy is the energy that takes one electron out of that atom's core shell, with the other electrons relaxed and the nuclei held, as in the main line of an X-ray photoelectron spectrum (XPS). It counts from the clean face's vacuum level, with the substrate's own lines held where they are on the clean face, as spectra are aligned in practice. A measured spectrum counts from the sample's Fermi level, and so lies several eV lower, so it's the distances between the lines here, the substrate's included, that compare with one. A shift is this line less the other, so that a positive one is a higher binding energy. Its initial-state part is the change in the depth of the shell's Kohn–Sham level without a hole, and its final-state part is the rest, which is negative where the hole is better screened. Satellites, multiplets and vibrations are left out.", "method": "Plane-wave PAW DFT in VASP 6.6.1, in r²SCAN, HSE06 and PBEsol, all on that one structure, with a cutoff of 450 eV, real-space projectors, Gaussian smearing of 0.05 eV, the Γ point, and the Coulomb kernel cut off across the vacuum. The PAW files are O, Hf_sv_GW, C, N_GW and H. Each energy is the difference of two self-consistent total energies, with and without the hole (ΔSCF). The hole is spherical and has no spin, and the rest of the core is frozen. The runs have no spin. The electron leaves the slab. Our own classical correction turns the thin slab, with a hole in every cell, into a thick solid with one hole. It treats the hole as a charge in a layered dielectric (after Komsa and Pasquarello, Phys. Rev. Lett. 110, 095505, 2013), whose permittivity is the slab's own answer to a field in r²SCAN. With a hole the bands' fillings are held, with few or no empty bands, so VASP's warnings of too few bands and of their order are expected. The energy is minimised until a step gains under 3 meV, or for at most 16 steps (twice, if those still gain over 30), in PBEsol from the ground state's orbitals, and then in each other functional from the last one's. That aims at the state which grows out of the ground state, though where the hole pulls an empty level down, electrons can drift into it. Charges are Bader's, from critic2, and count the hole's own. They're only a rough guide to a shift, since a hole makes its atom's basin swell, and the border between two atoms of one element moves easily. So a species' gain of Bader electrons overstates what the hole draws from the slab, most of all where its atom is bonded to the surface. A bond here is a distance within about 0.4 Å of the sum of two covalent radii.", "scale": "The calculation gives only differences, so each functional is made to match one measured line of each element, which no shift depends on: Hf 4f7/2 at 14.2 eV from the Fermi level in hafnium (as given by the X-Ray Data Booklet), with HSE06 made to match r²SCAN on HfCl4 gas instead; N 1s at 405.52 eV in NH3 gas (as given by Jana and Herbert, 2023); C 1s at 290.84 eV in CH4 gas (as given by Wang and Chong, 2025); O 1s at 539.9 eV in H2O gas (as given by Ozaki et al., 2016). ", "known_errors": "Our lab check was on OH, water and small molecules on oxides, half of them on TiO₂. r²SCAN missed 14 measured shifts between two lines of one element in one sample by 0.30 eV on average, or 11% of their mean size (HSE06 by 0.31 eV and PBEsol by 0.29 eV), and by 1.1 at most, and had the right sign in 14 of the 14 of 0.2 eV or more. It missed 4 distances between lines of unlike elements by 0.34 eV on average, or 0.16% (HSE06 by 0.26 eV and PBEsol by 0.53 eV), and by 0.5 at most. That met our own marks. It had no case like this one, with such a species on this sort of substrate, so these values' errors may be larger. A transition metal's own line in a compound is less sure: r²SCAN missed 6 measured shifts of Ti, Cr, Fe and Co between gases by 0.45 eV on average, or 18% (HSE06 by 0.30 eV). The scale of Hf is set in a metallic crystal, and carries over to other materials less well. On such scales r²SCAN's binding energies of gases were off from measurements by -0.1 to +0.1 eV for Sn, -1.2 to -0.3 eV for Ti, -1.1 to -0.3 eV for Cr, +0.3 to +0.4 eV for Fe and +0.2 to +0.9 eV for Co (at most 0.3%), and no other element was tested. A distance between such a line and another element's has that error too, and shifts between like compounds should be surer. On the molecules by which we chose the PAW files, r²SCAN's shifts differed on average from those of all-electron PySCF, whose whole core relaxes, by 0.04 eV for Hf (2%; 3 molecules; 0.25 eV in the final-state part alone), 0.04 eV for N (1%; 8 molecules; 0.02 eV in the final-state part alone), 0.05 eV for C (1%; 10 molecules; 0.03 eV in the final-state part alone) and 0.03 eV for O (2%; 8 molecules; 0.05 eV in the final-state part alone). In tests on a few insulators and semiconductors, a line moved by 0.03 eV on average and 0.16 at most with the holes twice as far apart, at the same coverage (21 holes, in PBEsol); by 0.03 eV on average and 0.10 at most with a thicker slab (9 holes, in PBEsol); by 0.01 eV on average and 0.08 at most with a finer k-mesh (15 holes, in PBEsol); by 0.03 eV on average and 0.13 at most with a cutoff of 600 eV and exact projectors (9 holes, in r²SCAN). Between our thin slabs of one compound, the distance of the substrate's own lines from each other varies by up to about 0.4 eV (0.7 in SrTiO₃). No shift of a surface species from a free molecule was checked against measurements, and such a one also has the error of the face's vacuum level. The lines are for this coverage, and include the field of the species in the other cells. In three PBEsol tests outside metals, a quarter of the coverage moved a line by 0.14 to 0.37 eV, or 14 to 27% of the species' change to the vacuum level. A line also depends on its structure: bonds 0.02 Å shorter moved one molecule's Hf 4f by 0.22 eV.", "doubts_on_the_structure": ["It counts as whole, but has 1 Hf–N bond stretched by over 18%, and so has gone part of the way to a reaction.", "Its slab is in a rearranged form, 0.4 eV below that of the clean face whose lines are given here, and its energy counts from that lower one."], "substrate": {"about": "Its own lines are of a hole on one atom near the clean slab's middle, which is only 5 Å under its outermost atoms, moved by their initial-state shifts to the mean of that element's atoms there.", "binding_energy_eV": {"Hf 4f7/2": {"r²SCAN": 22.11, "HSE06": 22.1, "PBEsol": 21.76}, "O 1s": {"r²SCAN": 536.05, "HSE06": 536.04, "PBEsol": 536.18}}, "standard_deviation_of_those_atoms'_levels_in_r²SCAN_eV": {"Hf": 0.02, "O": 0.19}, "electronic_permittivity_in_the_slab's_middle_in_r²SCAN": 4.3, "change_of_the_vacuum_level_from_the_clean_face's_in_r²SCAN_eV": -0.67}, "lines": [{"line": "Hf 4f7/2", "atom": "Hf1", "which_is": "Hf in Hf(NMe2)4, bonded to 4 N, and to 2 O of the surface", "atoms_like_it_with_itself": 1, "bond_lengths_ang": {"N": [2.06, 2.07, 2.32, 2.42], "surface O": [2.17, 2.21]}, "height_over_the_clean_face's_outermost_heavy_atom_ang": 1.7, "binding_energy_eV": {"r²SCAN": 21.05, "HSE06": 21.02, "PBEsol": 20.76}, "shifts": [{"from": "the substrate's own line", "eV": {"r²SCAN": -1.07, "HSE06": -1.08, "PBEsol": -1.0}, "initial-state_part_in_r²SCAN_eV": -1.01, "final-state_part_in_r²SCAN_eV": -0.06}, {"from": "free Hf(NMe2)4's Hf bonded to 4 N", "eV": {"r²SCAN": 0.85, "HSE06": 0.83, "PBEsol": 0.84}, "initial-state_part_in_r²SCAN_eV": 1.81, "final-state_part_in_r²SCAN_eV": -0.96}], "in_r²SCAN": {"bader_charge_without_and_with_the_hole_e": [2.47, 2.48], "species'_gain_of_bader_electrons_with_the_hole": 0.27, "correction_for_the_hole's_images_already_included_eV": 3.5}}, {"line": "N 1s", "atom": "N2", "which_is": "N in Hf(NMe2)4, bonded to 2 C and Hf, and to Hf of the surface", "atoms_like_it_with_itself": 2, "bond_lengths_ang": {"C": [1.47, 1.47], "Hf": [2.42], "surface Hf": [2.14]}, "height_over_the_clean_face's_outermost_heavy_atom_ang": 1.3, "binding_energy_eV": {"r²SCAN": 403.18, "HSE06": 403.24, "PBEsol": 403.38}, "shifts": [{"from": "free Hf(NMe2)4's N bonded to 2 C and Hf", "eV": {"r²SCAN": 0.22, "HSE06": 0.24, "PBEsol": 0.25}, "initial-state_part_in_r²SCAN_eV": 1.37, "final-state_part_in_r²SCAN_eV": -1.15}], "in_r²SCAN": {"bader_charge_without_and_with_the_hole_e": [-1.34, -1.22], "species'_gain_of_bader_electrons_with_the_hole": 0.24, "range_of_the_like_atoms'_initial-state_shifts_from_this_one_eV": [0.0, 0.32], "correction_for_the_hole's_images_already_included_eV": 3.37}}, {"line": "C 1s", "atom": "C3", "which_is": "C in Hf(NMe2)4, bonded to 3 H and N", "atoms_like_it_with_itself": 8, "bond_lengths_ang": {"H": [1.09, 1.09, 1.1], "N": [1.47]}, "height_over_the_clean_face's_outermost_heavy_atom_ang": 1.9, "binding_energy_eV": {"r²SCAN": 290.38, "HSE06": 290.39, "PBEsol": 290.37}, "shifts": [{"from": "free Hf(NMe2)4's C bonded to 3 H and N (the mean of 8 such atoms, at 290.92 eV in r²SCAN, which lie from 290.85 to 290.98)", "eV": {"r²SCAN": -0.53, "HSE06": -0.55, "PBEsol": -0.52}, "initial-state_part_in_r²SCAN_eV": 0.63, "final-state_part_in_r²SCAN_eV": -1.16}], "in_r²SCAN": {"bader_charge_without_and_with_the_hole_e": [0.29, -0.81], "species'_gain_of_bader_electrons_with_the_hole": 0.15, "range_of_the_like_atoms'_initial-state_shifts_from_this_one_eV": [-0.22, 0.25], "correction_for_the_hole's_images_already_included_eV": 3.43}}, {"line": "N 1s", "atom": "N4", "which_is": "N in Hf(NMe2)4, bonded to 2 C and Hf", "atoms_like_it_with_itself": 2, "bond_lengths_ang": {"C": [1.45, 1.46], "Hf": [2.07]}, "height_over_the_clean_face's_outermost_heavy_atom_ang": 2.8, "binding_energy_eV": {"r²SCAN": 402.75, "HSE06": 402.74, "PBEsol": 402.97}, "shifts": [{"from": "free Hf(NMe2)4's N bonded to 2 C and Hf", "eV": {"r²SCAN": -0.21, "HSE06": -0.27, "PBEsol": -0.16}, "initial-state_part_in_r²SCAN_eV": 0.79, "final-state_part_in_r²SCAN_eV": -1.0}], "in_r²SCAN": {"bader_charge_without_and_with_the_hole_e": [-1.27, -1.19], "species'_gain_of_bader_electrons_with_the_hole": 0.17, "correction_for_the_hole's_images_already_included_eV": 3.57}}, {"line": "Hf 4f7/2", "atom": "Hf5", "which_is": "surface Hf bonded to 5 O, and to N of the species", "atoms_like_it_with_itself": 2, "bond_lengths_ang": {"O": [1.94, 2.02, 2.14, 2.24, 2.28], "species N": [2.26]}, "height_over_the_clean_face's_outermost_heavy_atom_ang": -0.6, "binding_energy_eV": {"r²SCAN": 21.77, "HSE06": 21.75, "PBEsol": 21.46}, "shifts": [{"from": "the substrate's own line", "eV": {"r²SCAN": -0.35, "HSE06": -0.35, "PBEsol": -0.3}, "initial-state_part_in_r²SCAN_eV": -0.43, "final-state_part_in_r²SCAN_eV": 0.08}], "in_r²SCAN": {"bader_charge_without_and_with_the_hole_e": [2.59, 2.72], "range_of_the_like_atoms'_initial-state_shifts_from_this_one_eV": [0.0, 0.23], "correction_for_the_hole's_images_already_included_eV": 3.2}}, {"line": "O 1s", "atom": "O6", "which_is": "surface O bonded to 2 Hf, and to Hf of the species", "atoms_like_it_with_itself": 2, "bond_lengths_ang": {"Hf": [1.99, 2.19], "species Hf": [2.17]}, "height_over_the_clean_face's_outermost_heavy_atom_ang": 0.0, "binding_energy_eV": {"r²SCAN": 535.61, "HSE06": 535.6, "PBEsol": 535.75}, "shifts": [{"from": "the substrate's own line", "eV": {"r²SCAN": -0.43, "HSE06": -0.45, "PBEsol": -0.43}, "initial-state_part_in_r²SCAN_eV": -0.42, "final-state_part_in_r²SCAN_eV": -0.01}], "in_r²SCAN": {"bader_charge_without_and_with_the_hole_e": [-1.32, -0.79], "correction_for_the_hole's_images_already_included_eV": 3.25}}, {"line": "O 1s", "atom": "O7", "which_is": "surface O bonded to 2 Hf", "atoms_like_it_with_itself": 1, "bond_lengths_ang": {"Hf": [1.96, 2.02]}, "height_over_the_clean_face's_outermost_heavy_atom_ang": -0.2, "binding_energy_eV": {"r²SCAN": 534.99, "HSE06": 534.95, "PBEsol": 535.18}, "shifts": [{"from": "the substrate's own line", "eV": {"r²SCAN": -1.05, "HSE06": -1.09, "PBEsol": -1.01}, "initial-state_part_in_r²SCAN_eV": -0.99, "final-state_part_in_r²SCAN_eV": -0.06}], "in_r²SCAN": {"bader_charge_without_and_with_the_hole_e": [-1.25, -0.75], "correction_for_the_hole's_images_already_included_eV": 3.19}}], "agreement_of_the_functionals": {"shifts_whose_sign_they_agree_on": 8, "shifts_whose_sign_they_disagree_on": 0, "their_mean_span": "0.05 eV, or 9% of the shifts' mean size"}, "clean_face's_top_atoms'_binding_energies_in_r²SCAN_eV": ["O bonded to 2 Hf, 0.3 Å deep: 535.15", "Hf bonded to 5 O, 0.9 Å deep: 22.14", "Hf bonded to 6 O, 1.1 Å deep: 21.97", "O bonded to 3 Hf, 1.7 Å deep: 536.33", "O bonded to 4 Hf, 2.0 Å deep: 536.36", "O bonded to 4 Hf, 2.6 Å deep: 536.13"], "structure": {"about": "In Å, with z along the outward normal. The atoms with lines are numbered, and the rest of the species and the slab's nearest atoms follow.", "cell_ang": [[10.179, 0.0, 0.0], [0.0, 10.368, 0.0], [0.0, 0.0, 26.0]], "atoms": ["Hf1 0.00 0.00 0.00", "N2 2.36 -0.23 -0.45", "C3 3.10 0.87 0.18", "N4 -0.09 1.77 1.06", "Hf5 -3.36 0.08 -2.37", "O6 0.21 -1.26 -1.76", "O7 -4.91 -1.14 -1.93", "C 0.40 3.11 0.75", "C -0.77 1.84 2.35", "H -0.42 3.83 0.65", "H 1.07 3.47 1.55", "H 0.97 3.12 -0.17", "H -0.10 2.21 3.13", "H -1.14 0.86 2.66", "H -1.63 2.52 2.30", "C -2.44 -1.86 -0.27", "N -2.24 -0.40 -0.47", "C -3.01 0.24 0.63", "H -1.99 -2.44 -1.08", "H -2.01 -2.19 0.67", "H -3.50 -2.11 -0.25", "H -2.66 -0.13 1.60", "H -4.07 -0.01 0.56", "H -2.90 1.32 0.59", "C 2.88 -1.51 0.03", "H 2.74 1.84 -0.17", "H 4.17 0.81 -0.05", "H 2.99 0.84 1.27", "H 2.34 -2.35 -0.42", "H 3.94 -1.61 -0.21", "H 2.76 -1.59 1.12", "C 0.77 -0.96 2.89", "N 0.25 -1.29 1.58", "C 0.23 -2.74 1.44", "H 0.95 0.11 2.99", "H 0.08 -1.26 3.70", "H 1.73 -1.47 3.08", "H 0.01 -3.06 0.42", "H 1.21 -3.18 1.70", "H -0.51 -3.20 2.11", "O -4.23 1.66 -1.64", "Hf -4.85 -2.78 -2.98", "Hf 0.25 -2.85 -2.94", "O -1.84 1.27 -3.31", "Hf 1.83 0.01 -2.52", "O 0.59 1.36 -1.64", "O -3.35 -1.54 -3.92", "O -4.22 1.02 -4.27", "O -9.04 6.17 -1.74", "O -3.99 6.21 -1.77", "O 1.76 -1.60 -3.82", "O -1.50 6.55 -3.29", "O -1.41 3.90 -1.92", "O -6.49 3.90 -1.88", "O -5.82 -1.90 -4.72", "Hf -0.38 2.58 -2.91", "O -0.68 -1.89 -4.69", "O -6.92 1.29 -3.25", "Hf -5.41 2.59 -2.88", "Hf -2.76 5.10 -2.75", "O 0.92 0.99 -4.29", "O -6.59 6.54 -3.33", "Hf -2.61 2.04 -5.15", "Hf -7.80 5.08 -2.75"]}, "run_times": ["the ground state of a slab in VASP, in PBEsol and then r²SCAN and then HSE06, with its answer to a field (133 atoms): 3,448 s on 16 vCPUs (AMD EPYC).", "a core hole of a slab in VASP, in PBEsol and then r²SCAN and then HSE06, 7 runs (133 atoms): 1,255 to 2,576 s each on 16 vCPUs (AMD EPYC, Intel Xeon)."]}